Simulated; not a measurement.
{"formula": "InGa3Se4", "space_group": "P6_3mc", "property": "orbital make-up of the electronic states", "method": {"name": "r²SCAN+rVV10, with Löwdin's projections of the states", "program": "our DFT code", "known_error": "In our tests on 61 crystals, our DFT code and VASP agreed within 0.05 eV on a centre and 1 point on a share nine times in ten, but another choice of orbitals often changes a share by 10 to 60% of itself, and typically moves a centre by 0.1 eV, or by 0.3 for an early metal's d and 0.7 for a metal's p."}, "notes": ["Our DFT code projects the states on free atoms' orbitals, made orthogonal by Löwdin's method, and our own script averages over energy, so counts and shares are approximate.", "A shell's centre is the mean energy of the middle 80% of its filled states, over all its element's atoms, and its marks are the means around their 10% and 90% points. Its count includes its share of the bonds, so a formally empty shell has one too.", "Energies are from the valence-band top, and states are counted down to −17 eV. A shell may have gaps between its marks, so its centre is a mean and needn't be a level. Weight in a distant band can pull a mark far out, and the centre too.", "The shares of the highest filled and the lowest empty state are means over any states that are degenerate with them. Those within 0.3 eV can differ, since a flatter band nearby can outweigh that state.", "The rest of the states lies in shells that aren't named, such as most elements' outer s, or in no orbital, as between the atoms.", "These states are calculated without spin–orbit coupling, which would split In 5p and Se 4p.", "The remaining notes are on the crystal's structure and ground state.", "The gap in r²SCAN+rVV10 is typically 20 to 30% too narrow, by our tests."], "values": {"filled_shells": {"In 5s": {"electrons_per_atom": 1.1, "centre_eV": -5.84, "lower_mark_eV": -10.8, "upper_mark_eV": -2.6}, "In 5p": {"electrons_per_atom": 1.7, "centre_eV": null, "lower_mark_eV": null, "upper_mark_eV": -1.5}, "Ga 4s": {"electrons_per_atom": 1.1, "centre_eV": -6.79, "lower_mark_eV": -11.8, "upper_mark_eV": -3.0}, "Ga 4p": {"electrons_per_atom": 1.8, "centre_eV": null, "lower_mark_eV": null, "upper_mark_eV": -1.6}, "Se 4p": {"electrons_per_atom": 4.4, "centre_eV": -3.14, "lower_mark_eV": -6.3, "upper_mark_eV": -1.4}}, "shares_within_0.3_eV_of_the_valence_band_top_percent": {"Se 4p": 72, "Ga 4p": 14, "Ga 4s": 5, "In 5p": 4, "In 5s": 1, "the rest": 3}, "shares_within_0.3_eV_of_the_conduction_band_bottom_percent": {"Se 4p": 27, "Ga 4s": 27, "Ga 4p": 21, "In 5s": 5, "In 5p": 4, "the rest": 16}, "shares_of_the_highest_filled_state_percent": {"Se 4p": 75, "Ga 4p": 12, "In 5p": 5, "Ga 4s": 4, "In 5s": 1, "the rest": 3}, "shares_of_the_lowest_empty_state_percent": {"Ga 4s": 34, "Se 4p": 18, "Ga 4p": 17, "In 5s": 6, "In 5p": 1, "the rest": 25}}, "structure": {"cell": {"a": 3.814, "c": 32.636}, "sites": [["In", "2a", 0, 0, 0], ["Ga", "2a", 0, 0, 0.08], ["Ga", "2b", "1/3", "2/3", 0.249], ["Ga", "2b", "1/3", "2/3", 0.3236], ["Se", "2a", 0, 0, 0.2143], ["Se", "2a", 0, 0, 0.3581], ["Se", "2b", "1/3", "2/3", 0.4577], ["Se", "2b", "1/3", "2/3", 0.6148]], "relaxed_in": "r²SCAN+rVV10", "starting_structure": "a calculated one, made by putting other elements into a structure from the Materials Project or the Crystallography Open Database and relaxing it with the learned potential PET-OMat"}, "ground_state": {"method": "r²SCAN+rVV10", "program": "our DFT code", "energy_above_hull_meV_per_atom": 19, "magnetic_order": "none"}, "notes_on_the_results": {"notes": ["Part of In 5p lies far down, among the s bands, which pull its lower mark down to −13.1 eV, and can pull its centre too, which comes out at −4.65 eV, so neither is given as a value.", "Part of Ga 4p lies far down, among the s bands, which pull its lower mark down to −13.5 eV, and can pull its centre too, which comes out at −4.86 eV, so neither is given as a value."]}, "run_times": {"this_property": ["Our DFT code, r²SCAN+rVV10 single point with density of states (16 atoms, 192 k-points, 867-point k-mesh for the density of states): 55 s on 16 vCPUs (AMD EPYC)."]}}